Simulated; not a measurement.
{"formula": "NaInSe2", "space_group": "R-3m", "property": "relaxed structure and ground state", "method": {"name": "B3LYP", "program": "dft", "in_general": "The crystal is relaxed with density functional theory in a plane-wave PAW code, using B3LYP, a hybrid functional that was fitted to molecules, with a fifth of exact exchange, with spin. DFT starts from a learned potential's guess (PET-MAD or PET-OMat) where that lies near the starting structure, and from the starting structure too where the guess goes far. A few collinear magnetic orders are tried wherever a moment survives, and the relaxation keeps the starting symmetry unless such an order lowers it. All this is at 0 K, for perfectly ordered crystals, without zero-point energy, spin–orbit coupling, a Hubbard U or long-range dispersion forces. Here r²SCAN relaxes each crystal first and searches its magnetic orders. B3LYP then relaxes it again on a coarser k-mesh, and its energy is corrected to the usual mesh by the change that r²SCAN shows between the two. In HSE06, where we tested it, that leaves an error of about 2 meV per atom in an insulator, and up to 20 in a metal. Where both functionals give a crystal no moments and a gap of over 0.15 eV, and r²SCAN shows that the coarser mesh displaces its structure, that is corrected in the same way."}, "structure": {"cell": {"a": 4.068, "c": 21.183}, "sites": [["Na", "3a", 0, 0, 0], ["In", "3b", 0, 0, 0.5], ["Se", "6c", 0, 0, 0.2398]], "relaxed_in": "B3LYP", "starting_structure": "a measured one from the Crystallography Open Database", "before_relaxation": {"space_group": "R-3m", "cell": {"a": 3.972, "c": 20.89}, "sites": [["Na", "3a", 0, 0, 0], ["In", "3b", 0, 0, 0.5], ["Se", "6c", 0, 0, 0.24]]}}, "values": {"volume_Å3_per_atom": 25.29, "density_g_per_cm3": 4.85, "formation_energy_eV_per_atom": -0.929, "band_gap_eV": 1.98, "least_direct_gap_eV": 2.14, "magnetic_order": "none"}, "measured": ["Measured at an unlisted temperature: a = 3.972 Å and c = 20.890 Å (Hoppe et al., Zeitschrift für anorganische und allgemeine Chemie 309, 49, 1961; COD 1537426). The relaxed volume is 6.4% larger. In the measured cell, the relaxed fractional coordinates put every atom within 0.01 Å of its measured place."], "notes_on_the_results": {"notes": ["Relaxed NaInSe₂: space group R-3m, 4 atoms in the primitive cell, 25.29 Å³ per atom, 4.85 g/cm³", "Neighbours: Na has 6 Se at 3.07 Å [NaSe₆ octahedron, angles 83 to 97°]. In has 6 Se at 2.81 Å [InSe₆ octahedron]. Se has 3 In at 2.81 Å and 3 Na at 3.07 Å.", "Formation energy: −0.929 eV per atom, from bcc Na (space group Im-3m), tetragonal In (space group I4/mmm) and trigonal Se (space group P3_121).", "Magnetism: no moments.", "r²SCAN had relaxed the crystal to 24.08 Å³ per atom.", "Band gap (B3LYP): 1.98 eV, indirect, from a point near k = (0, 0.13, 0.98) to Γ. The least direct gap is 2.14 eV, at Γ. On this structure r²SCAN's gap is 1.46 eV, from a point near k = (0, 0.13, 0.98) to the zone-boundary point k = (0, 0.5, 1), and its least direct gap is 1.63 eV. Here k is in the reciprocal axes of the conventional cell."]}, "run_times": {"this_calculation": ["r²SCAN single point, 4 runs (4 atoms): from 2 s (50 k-points) to 5 s (400 k-points) on 4 vCPUs (Intel Xeon), summing to 16 s.", "r²SCAN relaxation (4 atoms, 108 k-points, 5 steps): 9 s on 4 vCPUs (Intel Xeon).", "B3LYP relaxation (4 atoms, 50 k-points, 6 steps): 60 s on 16 vCPUs (AMD EPYC).", "r²SCAN single point with band energies, 3 runs (4 atoms, 108 k-points): from 3 s (bands at 19 k-points) to 5 s (bands at 69 k-points) on 4 vCPUs (Intel Xeon), summing to 11 s.", "B3LYP single point with band energies (4 atoms, 196 k-points, bands at 2 k-points): 27 s on 16 vCPUs (AMD EPYC).", "Together these used 26 vCPU-minutes."]}}